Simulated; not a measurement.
{"formula": "NH4LuCl4", "space_group": "C2/c", "property": "band gap", "method": {"name": "HSE06, without phonons or spin–orbit coupling, but for the values that name the coupling", "program": "dft"}, "notes": ["Coordinates of k are in the reciprocal axes of the conventional cell."], "structure": {"cell": {"a": 9.305, "b": 14.012, "c": 6.564, "beta": 123.58}, "sites": [["N", "4e", 0, 0.1332, 0.25], ["H", "8f", 0.0486, 0.1767, 0.4011], ["H", "8f", 0.098, 0.0924, 0.2701], ["Lu", "4e", 0, 0.5861, 0.25], ["Cl", "8f", 0.1634, 0.2909, 0.6864], ["Cl", "8f", 0.2026, 0.4571, 0.2128]], "relaxed_in": "r²SCAN+rVV10", "starting_structure": "a guess, made by putting other elements into another crystal's structure, and relaxing or resizing it with learned potentials"}, "values": {"band_gap_eV": 6.3, "gap_type": "direct", "valence_top_at": "zone-boundary point k = (0, 1, 0)", "conduction_bottom_at": "zone-boundary point k = (0, 1, 0)", "least_direct_gap_eV": 6.3, "band_gap_with_spin_orbit_eV": 6.29}, "ground_state": {"method": "r²SCAN+rVV10", "program": "dft", "energy_above_hull_meV_per_atom": 5, "band_gap_eV": 5.33, "magnetic_order": "none"}, "notes_on_the_results": {"notes": ["The gap with spin–orbit coupling is HSE06's, less the 0.01 eV that the coupling takes from the gap in r²SCAN on this structure."], "on_the_method": {"known_error": "In our tests on 19 halides to which it gave over 6 eV, HSE06 was 2 eV narrower than the measured gap on average."}}, "run_times": {"this_property": ["HSE06 single point with band energies (20 atoms, 16 k-points, bands at 3 k-points): 17 s on 16 vCPUs (Intel Xeon).", "r²SCAN single point (20 atoms, 36 k-points): 14 s on 4 vCPUs (Intel Xeon).", "r²SCAN single point (20 atoms, 120 k-points): 13 s on 16 vCPUs (Intel Xeon).", "r²SCAN single point with band energies, 3 runs (20 atoms, 36 k-points): from 9 s (bands at 90 k-points) to 12 s (bands at 36 k-points) on 16 vCPUs (Intel Xeon), summing to 31 s.", "r²SCAN+SOC single point with band energies (20 atoms, 36 k-points, with a search for the band edges over many further k-points): 18 s on 16 vCPUs (Intel Xeon).", "Together these used 22 vCPU-minutes.", "Of these, the runs added for a study of the band edges with spin–orbit coupling (methods run: r²SCAN, r²SCAN+SOC) used 17 vCPU-minutes.", "A calculation may also rest on runs that weren't added for it."]}}